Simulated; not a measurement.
{"material": "Si/Si₀.₂₁₈₇₅Ge₀.₇₈₁₂₅ on Si₀.₈₁₂₅Ge₀.₁₈₇₅(110)", "family": "junctions of silicon, germanium and tin", "design": {"substrate": "Si0.8125Ge0.1875", "face": "110", "first": "Si", "second": "Si0.21875Ge0.78125"}, "junction": "Si/Si₀.₂₁₈₇₅Ge₀.₇₈₁₂₅ on Si₀.₈₁₂₅Ge₀.₁₈₇₅(110)", "substrate": "Si0.8125Ge0.1875", "face": "110", "method": "VASP. Each layer is strained to the substrate's lattice and relaxed in r²SCAN+rVV10. Its band edges are HSE06's, plus the shift that spin–orbit coupling gives the valence edge in r²SCAN. A superlattice of the two, relaxed in r²SCAN, lines them up. An alloy's conduction edge is the centre of its lowest unfolded valley. Its valence edge comes from the centre of its cell's three top levels, split again by the standard three-band formula, with its parents' calculated splitting under this strain and the cell's own strength of spin–orbit coupling.", "check_against_measurements": {"summary": "Against 19 measured junctions on (001), the barrier for holes missed by 0.10 eV on average, which passed narrowly. Most were measured by only one laboratory each, 17 have pure silicon as one side, and only three differ in tin, by up to 10%. The four barriers for electrons all join silicon to alloys with at most 35% germanium, so those in germanium-rich or tin alloys are unchecked, as are junctions of germanium with its tin alloys, the (110) face and the gaps.", "properties": {"barrier for holes": {"bar": "met", "least_change_taken_as_resolved": "0.2 eV"}, "barrier for electrons": {"bar": "missed, with only four measured junctions against the six needed, though those were 0.05 eV off on average", "least_change_taken_as_resolved": "0.2 eV"}}}, "limits": "The atoms are at rest and the interfaces abrupt. Each layer is taken as coherent and uniform, whether or not it could be grown so. This method's gaps are mostly too small, by up to about 0.3 eV in cubic III–V compounds, 0.5 in cubic II–VI ones and 0.9 in ZnO, so it can close a narrow gap that is really open. Against the centre of the top levels in cells of 256 atoms, in r²SCAN without spin–orbit coupling, an alloy's valence edge was mostly within 0.04 eV, but up to 0.12 too low in alloys of very unlike anions, whose highest, partly localised level lay up to 0.18 above it. The small cell also mixes the valleys, so the conduction edge can lie 0.3 eV above the cell's lowest level, and is then uncertain by about 0.1.", "definition": "A barrier is the step in energy that a carrier meets in passing from the first layer into the second, as the mean of the superlattice's two interfaces. For electrons it is the second layer's conduction edge less the first's, and for holes the first layer's valence edge less the second's.", "barriers_eV": {"HSE06": {"electrons": 0.26, "holes": -0.69}, "HSE06 with spin–orbit coupling": {"electrons": 0.26, "holes": -0.75}}, "alignment_as_calculated": "of type II, with electrons in the first layer and holes in the second, whose edges lie 0.32 eV apart", "first_layer": {"material": "Si", "cell": "four atoms", "unstrained_a_by_Vegards_law_A": 5.432, "mean_strain_in_plane_percent": 0.75, "strain_along_growth_axis_percent": -0.36, "mean_tensile_stress_in_plane_GPa": 1.7, "mean_bond_lengths_A": {"Si–Si": 2.361}, "band_gap_eV": {"HSE06": 1.075, "HSE06 with spin–orbit coupling": 1.071}, "HSE06_valleys_above_conduction_edge_eV": {"Δ": [-0.0, -0.0, 0.04], "X": [0.15, 0.15, 0.11], "L": [0.99, 0.99, 1.1, 1.1], "Γ": [2.1]}, "r2SCAN_splitting_of_top_two_valence_bands_eV": 0.088, "structure_before_relaxing": {"cell_A": [[3.87, 0.0, 0.0], [0.0, 5.473, 0.0], [0.0, 0.0, 3.824]], "symbols": ["Si", "Si", "Si", "Si"], "positions_A": [[0.0, 0.0, 0.956], [0.0, 1.368, 2.868], [1.935, 2.736, 2.868], [1.935, 4.105, 0.956]]}, "structure_after_relaxing": {"cell_A": [[3.87, 0.0, 0.0], [0.0, 5.473, 0.0], [0.0, 0.0, 3.827]], "symbols": ["Si", "Si", "Si", "Si"], "positions_A": [[-0.0, -0.004, 0.957], [0.0, 1.372, 2.87], [1.935, 2.733, 2.87], [1.935, 4.108, 0.957]]}}, "second_layer": {"material": "Si0.21875Ge0.78125", "cell": "one special quasirandom structure of 32 atoms", "unstrained_a_by_Vegards_law_A": 5.602, "mean_strain_in_plane_percent": -2.3, "strain_along_growth_axis_percent": 1.03, "mean_tensile_stress_in_plane_GPa": -4.4, "mean_bond_lengths_A": {"Ge–Ge": 2.415, "Si–Ge": 2.374, "Si–Si": 2.349}, "band_gap_eV": {"HSE06": 0.644, "HSE06 with spin–orbit coupling": 0.58}, "HSE06_valleys_above_conduction_edge_eV": {"X": [0.4, 0.41, 0.0], "Δ": [0.27, 0.27, 0.01], "L": [0.66, 0.66, 0.22, 0.22], "Γ": [1.1]}, "splitting_of_top_two_valence_bands_from_its_parents_under_this_strain_eV": 0.122, "small_cells_own_highest_level_above_the_valence_edge_eV": -0.008, "structure_before_relaxing": {"cell_A": [[7.74, 0.0, 0.0], [0.0, 10.946, 0.0], [0.0, 0.0, 8.034]], "symbols": ["Ge", "Si", "Ge", "Si", "Si", "Si", "Ge", "Ge", "Ge", "Si", "Ge", "Si", "Ge", "Ge", "Ge", "Ge", "Ge", "Ge", "Si", "Ge", "Ge", "Ge", "Ge", "Ge", "Ge", "Ge", "Ge", "Ge", "Ge", "Ge", "Ge", "Ge"], "positions_A": [[0.0, 0.0, 1.004], [0.0, 1.368, 3.013], [1.935, 2.736, 3.013], [1.935, 4.105, 1.004], [0.0, 0.0, 5.021], [0.0, 1.368, 7.03], [1.935, 2.736, 7.03], [1.935, 4.105, 5.021], [0.0, 5.473, 1.004], [0.0, 6.841, 3.013], [1.935, 8.21, 3.013], [1.935, 9.578, 1.004], [0.0, 5.473, 5.021], [0.0, 6.841, 7.03], [1.935, 8.21, 7.03], [1.935, 9.578, 5.021], [3.87, 0.0, 1.004], [3.87, 1.368, 3.013], [5.805, 2.736, 3.013], [5.805, 4.105, 1.004], [3.87, 0.0, 5.021], [3.87, 1.368, 7.03], [5.805, 2.736, 7.03], [5.805, 4.105, 5.021], [3.87, 5.473, 1.004], [3.87, 6.841, 3.013], [5.805, 8.21, 3.013], [5.805, 9.578, 1.004], [3.87, 5.473, 5.021], [3.87, 6.841, 7.03], [5.805, 8.21, 7.03], [5.805, 9.578, 5.021]]}, "structure_after_relaxing": {"cell_A": [[7.74, 0.0, 0.0], [0.0, 10.946, 0.0], [0.0, 0.0, 8.004]], "symbols": ["Ge", "Si", "Ge", "Si", "Si", "Si", "Ge", "Ge", "Ge", "Si", "Ge", "Si", "Ge", "Ge", "Ge", "Ge", "Ge", "Ge", "Si", "Ge", "Ge", "Ge", "Ge", "Ge", "Ge", "Ge", "Ge", "Ge", "Ge", "Ge", "Ge", "Ge"], "positions_A": [[0.02, 0.043, 1.003], [-0.016, 1.355, 3.019], [1.903, 2.745, 2.977], [1.919, 4.084, 1.005], [0.002, 0.065, 4.999], [0.008, 1.336, 6.985], [1.899, 2.751, 7.028], [1.925, 4.083, 4.999], [0.021, 5.483, 1.032], [0.009, 6.831, 2.994], [1.902, 8.237, 2.977], [1.919, 9.579, 1.007], [0.002, 5.508, 4.97], [0.003, 6.82, 7.01], [1.926, 8.255, 7.027], [1.897, 9.596, 4.995], [3.847, -0.011, 1.009], [3.886, 1.377, 2.993], [5.835, 2.714, 3.001], [5.823, 4.056, 1.031], [3.868, 0.019, 4.995], [3.862, 1.357, 7.012], [5.841, 2.723, 7.003], [5.818, 4.064, 4.97], [3.851, 5.444, 1.005], [3.862, 6.834, 2.997], [5.838, 8.206, 3.002], [5.818, 9.569, 1.004], [3.871, 5.474, 4.998], [3.866, 6.827, 7.008], [5.812, 8.228, 7.002], [5.843, 9.594, 4.998]]}}, "superlattice_before_relaxing": {"cell_A": [[7.74, 0.0, 0.0], [0.0, 10.946, 0.0], [0.0, 0.0, 31.316]], "symbols": ["Si", "Si", "Si", "Si", "Si", "Si", "Si", "Si", "Si", "Si", "Si", "Si", "Si", "Si", "Si", "Si", "Si", "Si", "Si", "Si", "Si", "Si", "Si", "Si", "Si", "Si", "Si", "Si", "Si", "Si", "Si", "Si", "Si", "Si", "Si", "Si", "Si", "Si", "Si", "Si", "Si", "Si", "Si", "Si", "Si", "Si", "Si", "Si", "Si", "Si", "Si", "Si", "Si", "Si", "Si", "Si", "Si", "Si", "Si", "Si", "Si", "Si", "Si", "Si", "Ge", "Si", "Ge", "Si", "Si", "Si", "Ge", "Ge", "Ge", "Si", "Ge", "Si", "Ge", "Ge", "Ge", "Ge", "Ge", "Ge", "Si", "Ge", "Ge", "Ge", "Ge", "Ge", "Ge", "Ge", "Ge", "Ge", "Ge", "Ge", "Ge", "Ge", "Ge", "Si", "Ge", "Si", "Si", "Si", "Ge", "Ge", "Ge", "Si", "Ge", "Si", "Ge", "Ge", "Ge", "Ge", "Ge", "Ge", "Si", "Ge", "Ge", "Ge", "Ge", "Ge", "Ge", "Ge", "Ge", "Ge", "Ge", "Ge", "Ge", "Ge"], "positions_A": [[0.0, 10.942, 0.957], [0.0, 1.372, 2.87], [1.935, 2.733, 2.87], [1.935, 4.108, 0.957], [0.0, 10.942, 4.784], [0.0, 1.372, 6.698], [1.935, 2.733, 6.698], [1.935, 4.108, 4.784], [0.0, 10.942, 8.611], [0.0, 1.372, 10.525], [1.935, 2.733, 10.525], [1.935, 4.108, 8.611], [0.0, 10.942, 12.438], [0.0, 1.372, 14.352], [1.935, 2.733, 14.352], [1.935, 4.108, 12.438], [0.0, 5.469, 0.957], [0.0, 6.845, 2.87], [1.935, 8.206, 2.87], [1.935, 9.581, 0.957], [0.0, 5.469, 4.784], [0.0, 6.845, 6.698], [1.935, 8.206, 6.698], [1.935, 9.581, 4.784], [0.0, 5.469, 8.611], [0.0, 6.845, 10.525], [1.935, 8.206, 10.525], [1.935, 9.581, 8.611], [0.0, 5.469, 12.438], [0.0, 6.845, 14.352], [1.935, 8.206, 14.352], [1.935, 9.581, 12.438], [3.87, 10.942, 0.957], [3.87, 1.372, 2.87], [5.805, 2.733, 2.87], [5.805, 4.108, 0.957], [3.87, 10.942, 4.784], [3.87, 1.372, 6.698], [5.805, 2.733, 6.698], [5.805, 4.108, 4.784], [3.87, 10.942, 8.611], [3.87, 1.372, 10.525], [5.805, 2.733, 10.525], [5.805, 4.108, 8.611], [3.87, 10.942, 12.438], [3.87, 1.372, 14.352], [5.805, 2.733, 14.352], [5.805, 4.108, 12.438], [3.87, 5.469, 0.957], [3.87, 6.845, 2.87], [5.805, 8.206, 2.87], [5.805, 9.581, 0.957], [3.87, 5.469, 4.784], [3.87, 6.845, 6.698], [5.805, 8.206, 6.698], [5.805, 9.581, 4.784], [3.87, 5.469, 8.611], [3.87, 6.845, 10.525], [5.805, 8.206, 10.525], [5.805, 9.581, 8.611], [3.87, 5.469, 12.438], [3.87, 6.845, 14.352], [5.805, 8.206, 14.352], [5.805, 9.581, 12.438], [0.02, 0.043, 16.312], [7.724, 1.355, 18.328], [1.903, 2.745, 18.286], [1.919, 4.084, 16.314], [0.002, 0.065, 20.308], [0.008, 1.336, 22.294], [1.899, 2.751, 22.337], [1.925, 4.083, 20.307], [0.021, 5.483, 16.341], [0.009, 6.831, 18.303], [1.902, 8.237, 18.286], [1.919, 9.579, 16.316], [0.002, 5.508, 20.279], [0.003, 6.82, 22.319], [1.926, 8.255, 22.335], [1.897, 9.596, 20.304], [3.847, 10.935, 16.317], [3.886, 1.377, 18.302], [5.835, 2.714, 18.31], [5.823, 4.056, 16.34], [3.868, 0.019, 20.304], [3.862, 1.357, 22.321], [5.841, 2.723, 22.311], [5.818, 4.064, 20.279], [3.851, 5.444, 16.314], [3.862, 6.834, 18.306], [5.838, 8.206, 18.311], [5.818, 9.569, 16.313], [3.871, 5.474, 20.307], [3.866, 6.827, 22.317], [5.812, 8.228, 22.311], [5.843, 9.594, 20.307], [0.02, 0.043, 24.316], [7.724, 1.355, 26.331], [1.903, 2.745, 26.29], [1.919, 4.084, 24.318], [0.002, 0.065, 28.312], [0.008, 1.336, 30.298], [1.899, 2.751, 30.341], [1.925, 4.083, 28.311], [0.021, 5.483, 24.345], [0.009, 6.831, 26.306], [1.902, 8.237, 26.289], [1.919, 9.579, 24.32], [0.002, 5.508, 28.283], [0.003, 6.82, 30.322], [1.926, 8.255, 30.339], [1.897, 9.596, 28.308], [3.847, 10.935, 24.321], [3.886, 1.377, 26.306], [5.835, 2.714, 26.313], [5.823, 4.056, 24.344], [3.868, 0.019, 28.307], [3.862, 1.357, 30.324], [5.841, 2.723, 30.315], [5.818, 4.064, 28.283], [3.851, 5.444, 24.317], [3.862, 6.834, 26.309], [5.838, 8.206, 26.315], [5.818, 9.569, 24.317], [3.871, 5.474, 28.311], [3.866, 6.827, 30.32], [5.812, 8.228, 30.314], [5.843, 9.594, 28.311]]}, "superlattice_after_relaxing": {"cell_A": [[7.74, 0.0, 0.0], [0.0, 10.946, 0.0], [0.0, 0.0, 31.316]], "symbols": ["Si", "Si", "Si", "Si", "Si", "Si", "Si", "Si", "Si", "Si", "Si", "Si", "Si", "Si", "Si", "Si", "Si", "Si", "Si", "Si", "Si", "Si", "Si", "Si", "Si", "Si", "Si", "Si", "Si", "Si", "Si", "Si", "Si", "Si", "Si", "Si", "Si", "Si", "Si", "Si", "Si", "Si", "Si", "Si", "Si", "Si", "Si", "Si", "Si", "Si", "Si", "Si", "Si", "Si", "Si", "Si", "Si", "Si", "Si", "Si", "Si", "Si", "Si", "Si", "Ge", "Si", "Ge", "Si", "Si", "Si", "Ge", "Ge", "Ge", "Si", "Ge", "Si", "Ge", "Ge", "Ge", "Ge", "Ge", "Ge", "Si", "Ge", "Ge", "Ge", "Ge", "Ge", "Ge", "Ge", "Ge", "Ge", "Ge", "Ge", "Ge", "Ge", "Ge", "Si", "Ge", "Si", "Si", "Si", "Ge", "Ge", "Ge", "Si", "Ge", "Si", "Ge", "Ge", "Ge", "Ge", "Ge", "Ge", "Si", "Ge", "Ge", "Ge", "Ge", "Ge", "Ge", "Ge", "Ge", "Ge", "Ge", "Ge", "Ge", "Ge"], "positions_A": [[0.001, 10.95, 0.952], [0.001, 1.38, 2.868], [1.936, 2.732, 2.889], [1.93, 4.115, 0.99], [0.001, 10.942, 4.78], [0.001, 1.373, 6.697], [1.935, 2.735, 6.705], [1.936, 4.113, 4.795], [0.0, 10.945, 8.613], [-0.0, 1.374, 10.529], [1.935, 2.732, 10.528], [1.935, 4.11, 8.617], [0.003, 10.938, 12.442], [0.007, 1.387, 14.338], [1.933, 2.742, 14.345], [1.936, 4.115, 12.434], [0.0, 5.455, 0.997], [0.0, 6.852, 2.887], [1.935, 8.204, 2.882], [1.932, 9.601, 0.99], [0.0, 5.471, 4.795], [0.001, 6.848, 6.706], [1.935, 8.208, 6.706], [1.936, 9.583, 4.792], [0.0, 5.471, 8.616], [-0.001, 6.848, 10.527], [1.935, 8.206, 10.529], [1.935, 9.585, 8.618], [0.003, 5.467, 12.434], [0.006, 6.855, 14.33], [1.933, 8.212, 14.354], [1.937, 9.585, 12.439], [3.87, 10.932, 1.0], [3.87, 1.379, 2.891], [5.805, 2.731, 2.885], [5.81, 4.116, 0.985], [3.87, 10.942, 4.796], [3.87, 1.375, 6.704], [5.806, 2.734, 6.703], [5.805, 4.112, 4.793], [3.871, 10.944, 8.614], [3.871, 1.375, 10.523], [5.805, 2.735, 10.53], [5.806, 4.11, 8.616], [3.867, 10.943, 12.431], [3.862, 1.387, 14.325], [5.807, 2.713, 14.331], [5.804, 4.115, 12.441], [3.87, 5.451, 0.982], [3.87, 6.848, 2.878], [5.806, 8.204, 2.886], [5.809, 9.604, 0.999], [3.871, 5.472, 4.791], [3.87, 6.848, 6.703], [5.806, 8.207, 6.704], [5.805, 9.583, 4.794], [3.871, 5.47, 8.614], [3.871, 6.849, 10.523], [5.805, 8.21, 10.523], [5.806, 9.585, 8.613], [3.867, 5.471, 12.433], [3.863, 6.852, 14.336], [5.806, 8.181, 14.318], [5.803, 9.587, 12.433], [0.02, 0.034, 16.316], [7.723, 1.348, 18.328], [1.902, 2.745, 18.264], [1.923, 4.077, 16.28], [0.002, 0.067, 20.309], [0.007, 1.333, 22.294], [1.897, 2.75, 22.329], [1.923, 4.078, 20.293], [0.021, 5.495, 16.299], [0.009, 6.824, 18.282], [1.901, 8.238, 18.27], [1.923, 9.56, 16.282], [0.001, 5.507, 20.265], [0.003, 6.816, 22.311], [1.926, 8.254, 22.328], [1.895, 9.594, 20.293], [3.847, 10.946, 16.271], [3.887, 1.37, 18.278], [5.835, 2.715, 18.293], [5.818, 4.048, 16.311], [3.867, 0.019, 20.29], [3.862, 1.354, 22.314], [5.841, 2.722, 22.306], [5.818, 4.06, 20.268], [3.85, 5.461, 16.286], [3.861, 6.831, 18.294], [5.839, 8.208, 18.292], [5.814, 9.547, 16.269], [3.87, 5.472, 20.297], [3.865, 6.823, 22.311], [5.812, 8.227, 22.303], [5.844, 9.593, 20.295], [0.02, 0.041, 24.314], [7.724, 1.352, 26.329], [1.902, 2.746, 26.287], [1.918, 4.081, 24.312], [-0.001, 0.07, 28.311], [-0.002, 1.32, 30.311], [1.9, 2.74, 30.348], [1.922, 4.077, 28.317], [0.021, 5.481, 24.343], [0.01, 6.828, 26.308], [1.9, 8.238, 26.286], [1.919, 9.576, 24.314], [-0.001, 5.512, 28.291], [-0.003, 6.81, 30.348], [1.929, 8.248, 30.338], [1.894, 9.595, 28.308], [3.846, 10.933, 24.32], [3.886, 1.374, 26.31], [5.836, 2.71, 26.312], [5.822, 4.053, 24.342], [3.871, 0.019, 28.319], [3.872, 1.342, 30.353], [5.84, 2.745, 30.339], [5.82, 4.056, 28.284], [3.849, 5.443, 24.316], [3.86, 6.83, 26.313], [5.839, 8.203, 26.319], [5.818, 9.564, 24.316], [3.873, 5.472, 28.319], [3.874, 6.819, 30.339], [5.812, 8.253, 30.351], [5.846, 9.589, 28.319]]}, "run_times": ["r²SCAN+rVV10 relaxation of a strained layer in VASP, 2 runs (4 to 32 atoms): 71 to 1,119 s each on 16 vCPUs (AMD EPYC).", "r²SCAN and HSE06 levels of a strained layer in VASP, 2 runs (4 to 32 atoms): 31 to 3,733 s each on 16 vCPUs (AMD EPYC).", "r²SCAN levels of a strained layer, without and with spin–orbit coupling, in VASP, 2 runs (4 to 32 atoms): 28 to 927 s each on 16 vCPUs (AMD EPYC).", "r²SCAN relaxation of the superlattice in VASP (128 atoms): 1,085 s on 60 vCPUs (AMD EPYC)."]}